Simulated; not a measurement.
{"formula": "Ba2LaGaSe5", "space_group": "Cmc2_1", "property": "band gap", "method": {"name": "HSE06, without phonons or spin–orbit coupling, but for the values that name the coupling", "program": "dft", "known_error": "In our tests on 150 semiconductors to which it gave 1 to 4 eV, HSE06 missed the measured gap by 0.3 eV on average, and was up to about 1 eV too narrow in ionic ones."}, "notes": ["In our tests on 16 gaps under 4 eV, HSE06 with the coupling was 0.2 eV narrower than measured on average, and it can be 1 eV narrower in an ionic crystal."], "caution": "The crystal's structure or ground state is in some doubt; see the notes after the results.", "structure": {"cell": {"a": 4.285, "b": 18.936, "c": 13.461}, "sites": [["Ba", "4a", 0, 0.1187, 0], ["Ba", "4a", 0, 0.1243, 0.3495], ["La", "4a", 0, 0.1984, 0.6552], ["Ga", "4a", 0, 0.4457, 0.2691], ["Se", "4a", 0, 0.0322, 0.6711], ["Se", "4a", 0, 0.2987, 0.006], ["Se", "4a", 0, 0.3201, 0.3156], ["Se", "4a", 0, 0.3503, 0.6738], ["Se", "4a", 0, 0.4957, 0.9228]], "relaxed_in": "r²SCAN+rVV10", "starting_structure": "a guess, made by putting other elements into a known structure and scaling its cell"}, "values": {"band_gap_eV": 1.76, "gap_type": "direct", "valence_top_at": "Γ", "conduction_bottom_at": "Γ", "least_direct_gap_eV": 1.76, "band_gap_with_spin_orbit_eV": 1.68}, "ground_state": {"method": "r²SCAN+rVV10", "program": "dft", "energy_above_hull_meV_per_atom": 28, "band_gap_eV": 1.26, "magnetic_order": "none"}, "notes_on_the_results": {"notes": ["The gap with spin–orbit coupling is HSE06's, less the 0.08 eV that the coupling takes from the gap in r²SCAN on this structure.", "The remaining notes are on the crystal's structure and ground state.", "The crystal's relaxation moved far from the starting structure.", "The crystal lies 28 meV per atom above another structure of this formula, one from OQMD in space group Pnma."]}, "run_times": {"this_property": ["HSE06 single point with band energies (18 atoms, 24 k-points, bands at 2 k-points): 52 s on 32 vCPUs (Intel Xeon).", "r²SCAN single point, 2 runs (18 atoms): 33 s (20 k-points) and 99 s (80 k-points) on 4 vCPUs (Intel Xeon).", "r²SCAN single point with band energies (18 atoms, 20 k-points, bands at 54 k-points): 33 s on 16 vCPUs (Intel Xeon).", "r²SCAN single point with band energies (18 atoms, 20 k-points, bands at 5 k-points): 45 s on 4 vCPUs (Intel Xeon).", "r²SCAN+SOC single point with band energies (18 atoms, 20 k-points, with a search for the band edges over many further k-points): 5.4 min on 16 vCPUs (Intel Xeon).", "Together these used 2.2 vCPU-hours.", "Of these, the runs added for a study of the band edges with spin–orbit coupling (methods run: r²SCAN, r²SCAN+SOC) used 1.8 vCPU-hours.", "A calculation may also rest on runs that weren't added for it."]}}